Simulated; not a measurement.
{"formula": "SiC", "space_group": "P3m1", "property": "Raman spectrum", "method": {"name": "harmonic modes at Γ, from force constants, Born charges and Raman tensors by perturbation theory in r²SCAN, with Placzek's formula for a powder's areas at 532 nm and 300 K, off resonance", "program": "The DFT code, with our own scripts for the modes, their symmetries and their areas", "known_error": "In our tests on 40 insulators, half of 110 measured Raman lines were met within 1.4%, and nine in ten within 7%; the line of largest area was the one that is measured strongest in 8 of 10 crystals (whose spectra we took from memory), and no efficiency was set against a measured one."}, "notes": ["Strongest means of largest area. Widths aren't calculated, and a narrow line may stand taller.", "Only a few kinds of bond are examined in naming a mode's motion, so it may also stretch others.", "Stability away from Γ wasn't calculated.", "The remaining notes are on the crystal's structure and ground state.", "The gap in r²SCAN is typically 20 to 30% too narrow, by our tests."], "caution": "Some of these results are doubtful; see the notes after them.", "values": {"lines_allowed_by_symmetry": 82, "strongest_line_cm-1": 791, "strongest_line_percent_of_area": 31, "strongest_line_efficiency_1e-9_per_cm_per_sr": 46, "total_efficiency_1e-9_per_cm_per_sr": 150, "lines": [{"frequency_cm-1": 46, "symmetry": "E", "area_percent_of_strongest": null, "kinetic_energy_and_motion": "Si 70%, C 30%"}, {"frequency_cm-1": 46, "symmetry": "E", "area_percent_of_strongest": null, "kinetic_energy_and_motion": "Si 70%, C 30%"}, {"frequency_cm-1": 84, "symmetry": "A1", "area_percent_of_strongest": "<1", "kinetic_energy_and_motion": "Si 70%, C 30%"}, {"frequency_cm-1": 84, "symmetry": "A1", "area_percent_of_strongest": "<1", "kinetic_energy_and_motion": "Si 70%, C 30%"}, {"frequency_cm-1": 90, "symmetry": "E", "area_percent_of_strongest": "<1", "kinetic_energy_and_motion": "Si 71%, C 29%"}, {"frequency_cm-1": 91, "symmetry": "E", "area_percent_of_strongest": 2, "kinetic_energy_and_motion": "Si 71%, C 29%"}, {"frequency_cm-1": 130, "symmetry": "E", "area_percent_of_strongest": "<1", "kinetic_energy_and_motion": "Si 71%, C 29%"}, {"frequency_cm-1": 131, "symmetry": "E", "area_percent_of_strongest": 8, "kinetic_energy_and_motion": "Si 71%, C 29%"}, {"frequency_cm-1": 166, "symmetry": "E", "area_percent_of_strongest": "<1", "kinetic_energy_and_motion": "Si 72%, C 28%"}, {"frequency_cm-1": 167, "symmetry": "A1", "area_percent_of_strongest": "<1", "kinetic_energy_and_motion": "Si 71%, C 29%"}, {"frequency_cm-1": 167, "symmetry": "A1", "area_percent_of_strongest": "<1", "kinetic_energy_and_motion": "Si 71%, C 29%"}, {"frequency_cm-1": 167, "symmetry": "E", "area_percent_of_strongest": 4, "kinetic_energy_and_motion": "Si 72%, C 28%"}, {"frequency_cm-1": 197, "symmetry": "E", "area_percent_of_strongest": "<1", "kinetic_energy_and_motion": "Si 73%, C 27%"}, {"frequency_cm-1": 197, "symmetry": "E", "area_percent_of_strongest": "<1", "kinetic_energy_and_motion": "Si 73%, C 27%"}, {"frequency_cm-1": 222, "symmetry": "E", "area_percent_of_strongest": "<1", "kinetic_energy_and_motion": "Si 73%, C 27%"}, {"frequency_cm-1": 222, "symmetry": "E", "area_percent_of_strongest": "<1", "kinetic_energy_and_motion": "Si 73%, C 27%"}, {"frequency_cm-1": 240, "symmetry": "E", "area_percent_of_strongest": "<1", "kinetic_energy_and_motion": "Si 74%, C 26%"}, {"frequency_cm-1": 244, "symmetry": "E", "area_percent_of_strongest": 3, "kinetic_energy_and_motion": "Si 74%, C 26%"}, {"frequency_cm-1": 246, "symmetry": "A1", "area_percent_of_strongest": "<1", "kinetic_energy_and_motion": "Si 72%, C 28%"}, {"frequency_cm-1": 247, "symmetry": "A1", "area_percent_of_strongest": "<1", "kinetic_energy_and_motion": "Si 72%, C 28%"}, {"frequency_cm-1": 256, "symmetry": "E", "area_percent_of_strongest": "<1", "kinetic_energy_and_motion": "Si 74%, C 26%"}, {"frequency_cm-1": 257, "symmetry": "E", "area_percent_of_strongest": "<1", "kinetic_energy_and_motion": "Si 74%, C 26%"}, {"frequency_cm-1": 266, "symmetry": "E", "area_percent_of_strongest": "<1", "kinetic_energy_and_motion": "Si 75%, C 25%"}, {"frequency_cm-1": 266, "symmetry": "E", "area_percent_of_strongest": "<1", "kinetic_energy_and_motion": "Si 75%, C 25%"}, {"frequency_cm-1": 271, "symmetry": "E", "area_percent_of_strongest": "<1", "kinetic_energy_and_motion": "Si 75%, C 25%"}, {"frequency_cm-1": 271, "symmetry": "E", "area_percent_of_strongest": "<1", "kinetic_energy_and_motion": "Si 75%, C 25%"}, {"frequency_cm-1": 322, "symmetry": "A1", "area_percent_of_strongest": "<1", "kinetic_energy_and_motion": "Si 73%, C 27%"}, {"frequency_cm-1": 323, "symmetry": "A1", "area_percent_of_strongest": "<1", "kinetic_energy_and_motion": "Si 73%, C 27%"}, {"frequency_cm-1": 392, "symmetry": "A1", "area_percent_of_strongest": "<1", "kinetic_energy_and_motion": "Si 75%, C 25%"}, {"frequency_cm-1": 393, "symmetry": "A1", "area_percent_of_strongest": "<1", "kinetic_energy_and_motion": "Si 75%, C 25%"}, {"frequency_cm-1": 456, "symmetry": "A1", "area_percent_of_strongest": "<1", "kinetic_energy_and_motion": "Si 78%, C 22%"}, {"frequency_cm-1": 457, "symmetry": "A1", "area_percent_of_strongest": "<1", "kinetic_energy_and_motion": "Si 78%, C 22%"}, {"frequency_cm-1": 509, "symmetry": "A1", "area_percent_of_strongest": 2, "kinetic_energy_and_motion": "Si 82%, C 18%"}, {"frequency_cm-1": 516, "symmetry": "A1", "area_percent_of_strongest": "<1", "kinetic_energy_and_motion": "Si 82%, C 18%"}, {"frequency_cm-1": 559, "symmetry": "A1", "area_percent_of_strongest": "<1", "kinetic_energy_and_motion": "Si 87%"}, {"frequency_cm-1": 561, "symmetry": "A1", "area_percent_of_strongest": "<1", "kinetic_energy_and_motion": "Si 87%"}, {"frequency_cm-1": 594, "symmetry": "A1", "area_percent_of_strongest": "<1", "kinetic_energy_and_motion": "Si 94%"}, {"frequency_cm-1": 596, "symmetry": "A1", "area_percent_of_strongest": "<1", "kinetic_energy_and_motion": "Si 94%"}, {"frequency_cm-1": 614, "symmetry": "A1", "area_percent_of_strongest": "<1", "kinetic_energy_and_motion": "Si 99%"}, {"frequency_cm-1": 615, "symmetry": "A1", "area_percent_of_strongest": "<1", "kinetic_energy_and_motion": "Si 99%"}, {"frequency_cm-1": 769, "symmetry": "E", "area_percent_of_strongest": 22, "kinetic_energy_and_motion": "C 74%, Si 26%; stretches Si–C"}, {"frequency_cm-1": 769, "symmetry": "E", "area_percent_of_strongest": "<1", "kinetic_energy_and_motion": "C 74%, Si 26%; stretches Si–C"}, {"frequency_cm-1": 770, "symmetry": "E", "area_percent_of_strongest": 2, "kinetic_energy_and_motion": "C 74%, Si 26%; stretches Si–C"}, {"frequency_cm-1": 770, "symmetry": "E", "area_percent_of_strongest": "<1", "kinetic_energy_and_motion": "C 74%, Si 26%; stretches Si–C"}, {"frequency_cm-1": 771, "symmetry": "E", "area_percent_of_strongest": "<1", "kinetic_energy_and_motion": "C 74%, Si 26%; stretches Si–C"}, {"frequency_cm-1": 772, "symmetry": "E", "area_percent_of_strongest": "<1", "kinetic_energy_and_motion": "C 74%, Si 26%; stretches Si–C"}, {"frequency_cm-1": 775, "symmetry": "E", "area_percent_of_strongest": "<1", "kinetic_energy_and_motion": "C 74%, Si 26%; stretches Si–C"}, {"frequency_cm-1": 780, "symmetry": "E", "area_percent_of_strongest": 1, "kinetic_energy_and_motion": "C 74%, Si 26%; stretches Si–C"}, {"frequency_cm-1": 781, "symmetry": "E", "area_percent_of_strongest": "<1", "kinetic_energy_and_motion": "C 74%, Si 26%; stretches Si–C"}, {"frequency_cm-1": 782, "symmetry": "E", "area_percent_of_strongest": "<1", "kinetic_energy_and_motion": "C 74%, Si 26%; stretches Si–C"}, {"frequency_cm-1": 785, "symmetry": "E", "area_percent_of_strongest": 2, "kinetic_energy_and_motion": "C 73%, Si 27%; stretches Si–C"}, {"frequency_cm-1": 786, "symmetry": "E", "area_percent_of_strongest": "<1", "kinetic_energy_and_motion": "C 73%, Si 27%; stretches Si–C"}, {"frequency_cm-1": 789, "symmetry": "E", "area_percent_of_strongest": 45, "kinetic_energy_and_motion": "C 72%, Si 28%; stretches Si–C"}, {"frequency_cm-1": 790, "symmetry": "E", "area_percent_of_strongest": "<1", "kinetic_energy_and_motion": "C 72%, Si 28%; stretches Si–C"}, {"frequency_cm-1": 791, "symmetry": "A1", "area_percent_of_strongest": 100, "kinetic_energy_and_motion": "C 70%, Si 30%; stretches Si–C"}, {"frequency_cm-1": 794, "symmetry": "E", "area_percent_of_strongest": 24, "kinetic_energy_and_motion": "C 71%, Si 29%; stretches Si–C"}, {"frequency_cm-1": 794, "symmetry": "E", "area_percent_of_strongest": 10, "kinetic_energy_and_motion": "C 71%, Si 29%; stretches Si–C"}, {"frequency_cm-1": 797, "symmetry": "E", "area_percent_of_strongest": 1, "kinetic_energy_and_motion": "C 71%, Si 29%; stretches Si–C"}, {"frequency_cm-1": 797, "symmetry": "E", "area_percent_of_strongest": 9, "kinetic_energy_and_motion": "C 71%, Si 29%; stretches Si–C"}, {"frequency_cm-1": 799, "symmetry": "E", "area_percent_of_strongest": "<1", "kinetic_energy_and_motion": "C 70%, Si 30%; stretches Si–C"}, {"frequency_cm-1": 799, "symmetry": "E", "area_percent_of_strongest": 24, "kinetic_energy_and_motion": "C 70%, Si 30%; stretches Si–C"}, {"frequency_cm-1": 800, "symmetry": "E", "area_percent_of_strongest": 49, "kinetic_energy_and_motion": "C 70%, Si 30%; stretches Si–C"}, {"frequency_cm-1": 846, "symmetry": "A1", "area_percent_of_strongest": "<1", "kinetic_energy_and_motion": "C 99%; stretches Si–C"}, {"frequency_cm-1": 846, "symmetry": "A1", "area_percent_of_strongest": "<1", "kinetic_energy_and_motion": "C 99%; stretches Si–C"}, {"frequency_cm-1": 856, "symmetry": "A1", "area_percent_of_strongest": "<1", "kinetic_energy_and_motion": "C 94%; stretches Si–C"}, {"frequency_cm-1": 857, "symmetry": "A1", "area_percent_of_strongest": "<1", "kinetic_energy_and_motion": "C 94%; stretches Si–C"}, {"frequency_cm-1": 874, "symmetry": "A1", "area_percent_of_strongest": "<1", "kinetic_energy_and_motion": "C 87%; stretches Si–C"}, {"frequency_cm-1": 874, "symmetry": "A1", "area_percent_of_strongest": "<1", "kinetic_energy_and_motion": "C 87%; stretches Si–C"}, {"frequency_cm-1": 892, "symmetry": "A1", "area_percent_of_strongest": "<1", "kinetic_energy_and_motion": "C 82%, Si 18%; stretches Si–C"}, {"frequency_cm-1": 896, "symmetry": "A1", "area_percent_of_strongest": 1, "kinetic_energy_and_motion": "C 82%, Si 18%; stretches Si–C"}, {"frequency_cm-1": 913, "symmetry": "A1", "area_percent_of_strongest": "<1", "kinetic_energy_and_motion": "C 78%, Si 22%; stretches Si–C"}, {"frequency_cm-1": 914, "symmetry": "A1", "area_percent_of_strongest": "<1", "kinetic_energy_and_motion": "C 78%, Si 22%; stretches Si–C"}, {"frequency_cm-1": 930, "symmetry": "A1", "area_percent_of_strongest": "<1", "kinetic_energy_and_motion": "C 75%, Si 25%; stretches Si–C"}, {"frequency_cm-1": 931, "symmetry": "A1", "area_percent_of_strongest": "<1", "kinetic_energy_and_motion": "C 75%, Si 25%; stretches Si–C"}, {"frequency_cm-1": 945, "symmetry": "A1", "area_percent_of_strongest": "<1", "kinetic_energy_and_motion": "C 73%, Si 27%; stretches Si–C"}, {"frequency_cm-1": 946, "symmetry": "A1", "area_percent_of_strongest": "<1", "kinetic_energy_and_motion": "C 73%, Si 27%; stretches Si–C"}, {"frequency_cm-1": 959, "symmetry": "A1", "area_percent_of_strongest": "<1", "kinetic_energy_and_motion": "C 72%, Si 28%; stretches Si–C"}, {"frequency_cm-1": 959, "symmetry": "A1", "area_percent_of_strongest": "<1", "kinetic_energy_and_motion": "C 72%, Si 28%; stretches Si–C"}, {"frequency_cm-1": 966, "symmetry": "A1", "area_percent_of_strongest": "<1", "kinetic_energy_and_motion": "C 71%, Si 29%; stretches Si–C"}, {"frequency_cm-1": 967, "symmetry": "A1", "area_percent_of_strongest": "<1", "kinetic_energy_and_motion": "C 71%, Si 29%; stretches Si–C"}, {"frequency_cm-1": 971, "symmetry": "A1", "area_percent_of_strongest": "<1", "kinetic_energy_and_motion": "C 70%, Si 30%; stretches Si–C"}, {"frequency_cm-1": 973, "symmetry": "A1", "area_percent_of_strongest": 5, "kinetic_energy_and_motion": "C 70%, Si 30%; stretches Si–C"}], "optical_modes_by_where_symmetry_allows_them": {"Raman and infrared": "41A1 + 41E"}, "mean_electronic_permittivity": 6.6}, "measured": ["Measured on SiC (zincblende, F-43m): electronic permittivity 6.48.", "Measured on SiC (α): electronic permittivity 6.7 (from n squared)."], "structure": {"cell": {"a": 3.079, "c": 52.865}, "sites": [["Si", "1a", 0, 0, 0], ["Si", "1a", 0, 0, 0.0953], ["Si", "1a", 0, 0, 0.238], ["Si", "1a", 0, 0, 0.4285], ["Si", "1a", 0, 0, 0.5238], ["Si", "1a", 0, 0, 0.7142], ["Si", "1a", 0, 0, 0.8095], ["Si", "1b", "1/3", "2/3", 0.0477], ["Si", "1b", "1/3", "2/3", 0.1905], ["Si", "1b", "1/3", "2/3", 0.3333], ["Si", "1b", "1/3", "2/3", 0.4761], ["Si", "1b", "1/3", "2/3", 0.619], ["Si", "1b", "1/3", "2/3", 0.7619], ["Si", "1b", "1/3", "2/3", 0.9048], ["Si", "1c", "2/3", "1/3", 0.1429], ["Si", "1c", "2/3", "1/3", 0.2856], ["Si", "1c", "2/3", "1/3", 0.3809], ["Si", "1c", "2/3", "1/3", 0.5714], ["Si", "1c", "2/3", "1/3", 0.6667], ["Si", "1c", "2/3", "1/3", 0.8571], ["Si", "1c", "2/3", "1/3", 0.9524], ["C", "1a", 0, 0, 0.0357], ["C", "1a", 0, 0, 0.131], ["C", "1a", 0, 0, 0.2738], ["C", "1a", 0, 0, 0.4642], ["C", "1a", 0, 0, 0.5595], ["C", "1a", 0, 0, 0.7499], ["C", "1a", 0, 0, 0.8453], ["C", "1b", "1/3", "2/3", 0.0835], ["C", "1b", "1/3", "2/3", 0.2262], ["C", "1b", "1/3", "2/3", 0.3691], ["C", "1b", "1/3", "2/3", 0.512], ["C", "1b", "1/3", "2/3", 0.6548], ["C", "1b", "1/3", "2/3", 0.7977], ["C", "1b", "1/3", "2/3", 0.9406], ["C", "1c", "2/3", "1/3", 0.1786], ["C", "1c", "2/3", "1/3", 0.3213], ["C", "1c", "2/3", "1/3", 0.4166], ["C", "1c", "2/3", "1/3", 0.6071], ["C", "1c", "2/3", "1/3", 0.7024], ["C", "1c", "2/3", "1/3", 0.8928], ["C", "1c", "2/3", "1/3", 0.9881]], "relaxed_in": "r²SCAN", "starting_structure": "a calculated one from the Materials Project"}, "ground_state": {"method": "r²SCAN", "program": "dft", "energy_above_hull_meV_per_atom": 0, "magnetic_order": "none"}, "notes_on_the_results": {"notes": ["Its lines under 50 cm⁻¹ aren't counted among the strongest, in the shares or in the efficiencies. They lie close to the laser's own line, and their areas go nearly as the inverse square of an unsure frequency. As calculated, and in percent of the strongest line above 50 cm⁻¹, those areas are under 1 at 46 and 1 at 46 cm⁻¹.", "In the vibration at 791 cm⁻¹, with the largest move of an atom taken as 0.1 Å, the first-order changes of length include −0.05 to +0.14 Å for Si–C (1.88 to 1.89 Å long).", "Polar modes are given at their transverse frequencies, with only the Raman area that is scattered within about 15 cm⁻¹ of those. Their longitudinal and oblique waves scatter at other frequencies, up to 978 cm⁻¹, and are left out of the lines, the total and the shares."]}, "run_times": {"this_property": ["r²SCAN DFPT Γ-point phonons, permittivity and Born charges with their ground state (42 atoms, 64 k-points, further k-points of its own for the field's response): 2.0 min on 16 vCPUs (AMD EPYC).", "r²SCAN DFPT Raman tensors and χ⁽²⁾ with their ground state (42 atoms, 25 k-points, 144-point k-mesh for the density and further k-points of its own for the field's response): 5.4 min on 16 vCPUs (AMD EPYC).", "Together these used 2.0 vCPU-hours."]}}